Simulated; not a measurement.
{"formula": "RbRhSeS", "space_group": "R3m", "property": "Bader charges", "method": {"name": "r²SCAN, with Bader's analysis of the density", "program": "our DFT code", "known_error": "In our tests on over 100 crystals, our DFT code's and VASP's mean charges of an element differed by 0.01 e in the median, and by about 0.3 e at most, in perchlorates, where our DFT code's match a calculation with all the electrons."}, "notes": ["A Bader charge is not an oxidation state: in a salt it's usually smaller, and in an alloy it also counts how the atoms share the space.", "Our own script averages the atoms' charges, and gives any maximum of the density on a bond between two like atoms of a non-metal or metalloid to those atoms.", "The remaining notes are on the crystal's structure and ground state.", "The gap in r²SCAN is typically 20 to 30% too narrow, by our tests."], "structure": {"cell": {"a": 3.791, "c": 21.77}, "sites": [["Rb", "3a", 0, 0, 0], ["Rh", "3a", 0, 0, 0.491], ["Se", "3a", 0, 0, 0.2138], ["S", "3a", 0, 0, 0.7731]], "relaxed_in": "r²SCAN", "starting_structure": "a calculated one from the Open Quantum Materials Database"}, "values": {"mean_charges_e": {"Rb": 0.77, "Rh": 0.47, "Se": -0.51, "S": -0.74}, "mean_basin_volumes_Å3": {"Rb": 25.6, "Rh": 15.9, "Se": 26.1, "S": 22.7}}, "ground_state": {"method": "r²SCAN", "program": "our DFT code", "energy_above_hull_meV_per_atom": 7, "magnetic_order": "none"}, "run_times": {"this_property": ["Our DFT code, r²SCAN single point with Bader charges (4 atoms, 400 k-points): 9 s on 4 vCPUs (Intel Xeon)."]}}